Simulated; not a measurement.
{"formula": "TiCuSn", "space_group": "P6_3/mmc", "property": "Bader charges", "method": {"name": "r²SCAN, with Bader's analysis of the density", "program": "our DFT code", "known_error": "In our tests on over 100 crystals, our DFT code's and VASP's mean charges of an element differed by 0.01 e in the median, and by about 0.3 e at most, in perchlorates, where our DFT code's match a calculation with all the electrons."}, "notes": ["A Bader charge is not an oxidation state: in a salt it's usually smaller, and in an alloy it also counts how the atoms share the space.", "Our own script averages the atoms' charges, and gives any maximum of the density on a bond between two like atoms of a non-metal or metalloid to those atoms.", "Electrons between the atoms, as in an electride, count as an atom's unless the density has a maximum there.", "The values leave out spin–orbit coupling."], "caution": "The crystal's structure or ground state is in some doubt; see the notes after the results.", "structure": {"cell": {"a": 4.397, "c": 5.96}, "sites": [["Ti", "2a", 0, 0, 0], ["Cu", "2c", "1/3", "2/3", 0.25], ["Sn", "2d", "1/3", "2/3", 0.75]], "relaxed_in": "r²SCAN", "starting_structure": "a calculated one from the Open Quantum Materials Database"}, "values": {"mean_charges_e": {"Ti": 1.14, "Cu": -0.53, "Sn": -0.61}, "mean_basin_volumes_Å3": {"Ti": 12.1, "Cu": 15.2, "Sn": 22.6}}, "ground_state": {"method": "r²SCAN", "program": "our DFT code", "energy_above_hull_meV_per_atom": 12, "magnetic_order": "antiferromagnetic", "kind_of_order_is_decided_in_this_method": false}, "notes_on_the_results": {"notes": ["The remaining notes are on the crystal's structure and ground state.", "The crystal's relaxation began in space group Pnma with 12 atoms in the primitive cell, and ended within 0.03 Å of the higher symmetry of space group P6_3/mmc.", "The magnetic order is undecided, since the lowest states are too close to rank with confidence. Only some starts reach its moments, and DFT often gives such a metal moments that the real one lacks, so this one's may not be real."]}, "run_times": {"this_property": ["Our DFT code, r²SCAN single point with Bader charges (12 atoms, 450 k-points, spin-polarised): 35 s on 16 vCPUs (AMD EPYC)."]}}